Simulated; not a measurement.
{"formula": "CaYbSbI", "space_group": "R3m", "property": "Mössbauer parameters", "of": {"nucleus": "121Sb"}, "method": {"name": "r²SCAN+rVV10", "program": "dft", "known_error": "In our tests its isomer shifts missed 16 measured ones by 0.5 mm/s on average, and its quadrupole couplings missed 83 measured ones of various elements, three of them Sb's, by 10% in the median."}, "notes": ["The parameters are for atoms at rest. Velocities are for the γ ray of 37.13 keV. The coupling is eQVzz, for the ground level's tabulated quadrupole moment Q of −543 mb (Stone, IAEA, INDC(NDS)-0833, 2021).", "The isomer shift is against InSb, from the density at the nucleus by a straight line that is fitted to the measured shifts of 16 sites. In our tests that line put InSb itself at +0.47 mm/s, and not at zero. How well it ranks similar crystals hasn't been tested.", "Spin–orbit coupling is left out, which can move the gradients at and beside Yb, Sb and I. In our tests it moved some heavy elements' by next to nothing, and Bi's in Bi₂Se₃ by over half.", "The remaining notes are on the crystal's structure and ground state.", "r²SCAN binds trivalent Yb too weakly, by about 0.6 eV for each Yb atom beyond its usual error, and divalent YbCl₂ by 0.4, in our tests against measurement."], "caution": "The crystal's structure or ground state is in some doubt; see the notes after the results.", "values": {"sites": {"Sb": {"isomer_shift_mm_per_s": 1.72, "quadrupole_coupling_mm_per_s": -2.14, "Vzz_1e21_V_per_m2": 4.87, "asymmetry": 0, "Vzz_axis": "along c"}}}, "structure": {"cell": {"a": 4.553, "c": 22.079}, "sites": [["Ca", "3a", 0, 0, 0], ["Yb", "3a", 0, 0, 0.4751], ["Sb", "3a", 0, 0, 0.7384], ["I", "3a", 0, 0, 0.2357]], "relaxed_in": "r²SCAN+rVV10", "starting_structure": "a calculated one from the Open Quantum Materials Database"}, "ground_state": {"method": "r²SCAN+rVV10", "program": "dft", "energy_above_hull_meV_per_atom": 52, "magnetic_order": "none"}, "notes_on_the_results": {"notes": ["By Löwdin's projections, Sb's valence shell holds 1.45 s and 4.16 p electrons, of which the p orbital along the axis of Vzz holds 1.40 electrons, and the two across it 1.38 each on average. These counts move charge from anions to cations, so they compare only between sites with like neighbours, and to about 0.03 electron. In our tests an imbalance of under 0.2 electron followed the gradient poorly. In a few test crystals an s electron was worth about −19 mm/s of shift, and a p electron +1.", "The remaining notes are on the crystal's structure and ground state.", "r²SCAN puts ytterbium's filled 4f states too high, which often closes a gap. In that functional the crystal's electrons nearly fill whole bands, so the real one may well be a semiconductor.", "Spin–orbit coupling takes the ground state's density of states at the Fermi level from 0.30 to 5.90 per eV per atom. So large a change may come from a sharp peak, and is then unreliable."]}, "run_times": {"this_property": ["r²SCAN+rVV10 single point with electric field gradients, 2 runs (4 atoms): 33 s (2,916 k-points) and 2.5 min (8,000 k-points) on 16 vCPUs (Intel Xeon).", "r²SCAN+rVV10 single point (4 atoms, 1,728 k-points): 2.4 min on 4 vCPUs (Intel Xeon).", "Together these used 59 vCPU-minutes."]}}